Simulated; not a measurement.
{"pair": "Ni–I", "atomic_numbers": [28, 53], "series": ["Short-range repulsion between Ni and another atom", "Short-range repulsion between I and another atom"], "about": "The energy of two neutral atoms as they're pushed together, over that of the separate atoms in the same method. It sets how an ion scatters and slows in plasma etching, sputtering and implantation. Each value is that of the lowest electronic state found with the nuclei at rest. A real collision can be too fast to stay in that state, and can eject electrons, and in a solid the neighbours change the last few eV.", "method": "All-electron calculations in PySCF, spin-unrestricted, with scalar relativity (spin-free X2C), Gaussian nuclei, density fitting and no spin–orbit coupling. The basis is Dyall's uncontracted all-electron triple-zeta one, to which we added even-tempered diffuse functions, and d and f functions in its gaps. It has no counterpoise correction. Of the functionals, r²SCAN is the main one, and only ωB97M-V has a term for dispersion.", "search": "At each distance r²SCAN searched the spins and the numbers of filled σ, π, δ and φ orbitals, in the like double-zeta basis, with real orbitals and the symmetry C2v. It moved one electron at a time, tried the neighbouring distances' configurations and orbitals, and tried opposite spins on the two atoms. The other methods ranked up to twelve of its configurations within 2 eV of its lowest, in that basis. Its own lowest few and each of theirs were then run in the triple-zeta basis, where each method gives its lowest. They all start from r²SCAN's orbitals, so they can miss a state that it puts higher or lacks, as where Hartree–Fock would part the two spins further, or slide into another of the same symmetry. No solution's stability was tested, so one may be a saddle point, and too high. For each free atom, up to eight within 2 eV were run in every method. A d-block atom was also run from every high-spin filling of its s and d orbitals, and of their hybrids. Under about 100 eV, Hartree–Fock then made a like search of its own for the pair, and gives the lower of its two results. MP2 and CCSD(T) weren't run on that search's states.", "correlated_methods": "CCSD(T) is unrestricted MP2 in the triple-zeta basis, plus the difference between CCSD(T) and MP2 in the double-zeta one, without its highest empty orbitals. For the pair it's the lowest over the configurations that are lowest in r²SCAN, ωB97M-V or MP2. A run with an amplitude over 0.6 has broken down, and isn't counted, for the pair or for an atom. CCSD(T) also needs the same Hartree–Fock determinant in both bases. So under 100 eV it isn't given where a jump in the difference between their MP2 correlation energies suggests otherwise, as at about 0.2% of points. MP2 and CCSD(T) correlate the outer 33 of the 81 electrons, and are given only at distances where a gap still lies between those and the rest. In MP2 tests of four heavy pairs that freeze shallow shells, that raised the repulsion by up to 4% at 20 to 110 eV, and by up to 16% at a few eV.", "formulas": "ZBL, Kr–C and Molière aren't calculations of this pair. They're the general screened Coulomb formulas that simulators of sputtering and implantation use, with the last two on Firsov's screening length, as in SDTrimSP's manual (Mutzke et al., report IPP 2019-02).", "numerical_checks": "A sample of 89 pairs was searched again, about twice as widely. Atoms with open d shells are the hardest to search, and there is one such atom in 39 of those pairs, and two in 14. Of the sample's 1845 distances, the second search was over 0.05 eV lower at 5 (at worst by 0.08 eV, for Mg–La at 2.2 Å, or 4% of its energy of 2.11 eV), and the first at 4 (at worst by 0.12 eV, for Br–Zr at 2 Å, or 7.1% of its energy of -1.67 eV). At 24 test geometries of 12 pairs, a much finer grid, exact integrals on the same density, and dropping fewer nearly dependent functions each moved r²SCAN's repulsion by at most 0.004 eV, and at most 0.7%.", "lab_check": "This sort of pair hasn't been checked against measurements, which we have only for pairs of noble gases. Pairs of noble gases missed our check against 26 curves of 14 pairs, which were fitted to the scattering of fast beams between 1954 and 1974, and mostly come from one review (Leonas, Sov. Phys. Usp. 15, 266 (1973)). At the middles of those curves, from 0.4 to 78 eV, r²SCAN's closest approach is off by a mean 5.4% (the mark was 5%, the signed mean is +3.7% and the worst 13%), CCSD(T)'s by 5.4% and the ZBL formula's by 9.7%. In its changes between pairs, of a mean 0.61 Å, r²SCAN is off by 21% (the mark was a third), with the right sign in 219 of the 222 over 0.1 Å.", "doubts": ["Some of these results are doubtful; see the notes after them."], "free_atoms_in_r²SCAN": {"Ni": {"spin": 2, "highest_filled_level_eV": -4.99}, "I": {"spin": 1, "highest_filled_level_eV": -7.0}}, "energies_eV": [{"distance_Å": 0.3, "r²SCAN": 9101.4, "LDA": 9078.0, "PBE0": 9096.3, "ωB97M-V": 9101.8, "Hartree–Fock": 9114.4, "MP2": 9112.4, "CCSD(T)": 9112.1, "ZBL": 9329.0, "Kr–C": 8948.7, "Molière": 9438.8}, {"distance_Å": 0.35, "r²SCAN": 6117.6, "LDA": 6097.4, "PBE0": 6113.4, "ωB97M-V": 6118.4, "Hartree–Fock": 6129.5, "ZBL": 6266.6, "Kr–C": 6011.3, "Molière": 6624.9}, {"distance_Å": 0.4, "r²SCAN": 4293.0, "LDA": 4276.2, "PBE0": 4289.9, "ωB97M-V": 4294.1, "Hartree–Fock": 4304.7, "ZBL": 4355.8, "Kr–C": 4168.4, "Molière": 4796.8}, {"distance_Å": 0.45, "r²SCAN": 3061.3, "LDA": 3047.8, "PBE0": 3058.6, "ωB97M-V": 3062.5, "Hartree–Fock": 3070.6, "ZBL": 3111.7, "Kr–C": 2965.3, "Molière": 3551.1}, {"distance_Å": 0.5, "r²SCAN": 2179.3, "LDA": 2168.6, "PBE0": 2177.3, "ωB97M-V": 2180.7, "Hartree–Fock": 2186.5, "ZBL": 2273.1, "Kr–C": 2154.8, "Molière": 2672.3}, {"distance_Å": 0.6, "r²SCAN": 1174.7, "LDA": 1167.3, "PBE0": 1173.9, "ωB97M-V": 1176.4, "Hartree–Fock": 1181.6, "ZBL": 1278.0, "Kr–C": 1197.5, "Molière": 1566.4}, {"distance_Å": 0.7, "r²SCAN": 687.4, "LDA": 681.6, "PBE0": 687.2, "ωB97M-V": 689.3, "Hartree–Fock": 695.1, "ZBL": 757.2, "Kr–C": 701.5, "Molière": 947.8}, {"distance_Å": 0.8, "r²SCAN": 420.3, "LDA": 415.3, "PBE0": 420.5, "ωB97M-V": 422.2, "Hartree–Fock": 429.1, "ZBL": 466.4, "Kr–C": 427.2, "Molière": 586.3}, {"distance_Å": 0.9, "r²SCAN": 256.6, "LDA": 252.4, "PBE0": 257.0, "ωB97M-V": 258.4, "Hartree–Fock": 265.2, "MP2": 257.2, "CCSD(T)": 259.0, "ZBL": 296.2, "Kr–C": 267.8, "Molière": 368.5}, {"distance_Å": 1.0, "r²SCAN": 155.5, "LDA": 152.0, "PBE0": 155.9, "ωB97M-V": 157.0, "Hartree–Fock": 162.8, "MP2": 155.1, "CCSD(T)": 157.0, "ZBL": 192.9, "Kr–C": 171.5, "Molière": 234.6}, {"distance_Å": 1.1, "r²SCAN": 95.53, "LDA": 92.58, "PBE0": 95.96, "ωB97M-V": 96.77, "Hartree–Fock": 102.1, "MP2": 94.63, "CCSD(T)": 96.44, "ZBL": 128.4, "Kr–C": 111.7, "Molière": 150.9}, {"distance_Å": 1.2, "r²SCAN": 59.84, "LDA": 57.23, "PBE0": 60.23, "ωB97M-V": 60.87, "Hartree–Fock": 65.99, "MP2": 58.71, "CCSD(T)": 60.46, "ZBL": 87.07, "Kr–C": 73.64, "Molière": 97.81}, {"distance_Å": 1.3, "r²SCAN": 37.51, "LDA": 35.09, "PBE0": 37.97, "ωB97M-V": 38.56, "Hartree–Fock": 43.84, "MP2": 36.7, "CCSD(T)": 38.18, "ZBL": 60.11, "Kr–C": 49.03, "Molière": 63.87}, {"distance_Å": 1.4, "r²SCAN": 22.9, "LDA": 20.7, "PBE0": 23.34, "ωB97M-V": 23.83, "Hartree–Fock": 28.48, "MP2": 22.57, "CCSD(T)": 23.48, "ZBL": 42.16, "Kr–C": 32.91, "Molière": 41.95}, {"distance_Å": 1.5, "r²SCAN": 13.46, "LDA": 11.45, "PBE0": 13.88, "ωB97M-V": 14.29, "Hartree–Fock": 18.49, "MP2": 13.35, "CCSD(T)": 13.97, "ZBL": 30.01, "Kr–C": 22.23, "Molière": 27.7}, {"distance_Å": 1.6, "r²SCAN": 7.312, "LDA": 5.459, "PBE0": 7.686, "ωB97M-V": 8.029, "Hartree–Fock": 11.89, "MP2": 7.188, "CCSD(T)": 7.754, "ZBL": 21.65, "Kr–C": 15.1, "Molière": 18.37}, {"distance_Å": 1.8, "r²SCAN": 0.696, "LDA": -0.85, "PBE0": 0.951, "ωB97M-V": 1.186, "Hartree–Fock": 4.562, "MP2": 0.322, "CCSD(T)": 1.018, "ZBL": 11.67, "Kr–C": 7.051, "Molière": 8.169}, {"distance_Å": 2.0, "r²SCAN": -1.981, "LDA": -3.245, "PBE0": -1.929, "ωB97M-V": -1.81, "Hartree–Fock": 1.206, "MP2": -2.46, "CCSD(T)": -1.814, "ZBL": 6.544, "Kr–C": 3.338, "Molière": 3.679}, {"distance_Å": 2.2, "r²SCAN": -2.942, "LDA": -3.907, "PBE0": -2.939, "ωB97M-V": -2.859, "Hartree–Fock": -0.707, "MP2": -3.308, "CCSD(T)": -2.775, "ZBL": 3.785, "Kr–C": 1.597, "Molière": 1.673}], "closest_approach": {"about": "The turning point of a head-on collision with that energy in the centre-of-mass frame, by interpolating each method's energies.", "values": [{"energy_eV": 1, "distance_Å": {"r²SCAN": 1.785, "LDA": 1.719, "PBE0": 1.798, "ωB97M-V": 1.809, "Hartree–Fock": 2.016, "MP2": 1.769, "CCSD(T)": 1.801, "ZBL": 2.722, "Kr–C": 2.328, "Molière": 2.332}, "formulas'_errors_in_%_of_r²SCAN's_distance": {"ZBL": 52.5, "Kr–C": 30.4, "Molière": 30.6}, "of_the_methods_but_Hartree–Fock": {"spread_in_%_of_r²SCAN's_distance": 5.0, "against_ZBL": "all stop the atoms closer together"}}, {"energy_eV": 3, "distance_Å": {"r²SCAN": 1.708, "LDA": 1.658, "PBE0": 1.719, "ωB97M-V": 1.728, "Hartree–Fock": 1.878, "MP2": 1.7, "CCSD(T)": 1.721, "ZBL": 2.288, "Kr–C": 2.029, "Molière": 2.052}, "formulas'_errors_in_%_of_r²SCAN's_distance": {"ZBL": 33.9, "Kr–C": 18.8, "Molière": 20.1}, "of_the_methods_but_Hartree–Fock": {"spread_in_%_of_r²SCAN's_distance": 4.1, "against_ZBL": "all stop the atoms closer together"}}, {"energy_eV": 10, "distance_Å": {"r²SCAN": 1.551, "LDA": 1.52, "PBE0": 1.557, "ωB97M-V": 1.564, "Hartree–Fock": 1.638, "MP2": 1.549, "CCSD(T)": 1.559, "ZBL": 1.852, "Kr–C": 1.708, "Molière": 1.75}, "formulas'_errors_in_%_of_r²SCAN's_distance": {"ZBL": 19.4, "Kr–C": 10.1, "Molière": 12.8}, "of_the_methods_but_Hartree–Fock": {"spread_in_%_of_r²SCAN's_distance": 2.8, "against_ZBL": "all stop the atoms closer together"}}, {"energy_eV": 30, "distance_Å": {"r²SCAN": 1.346, "LDA": 1.331, "PBE0": 1.349, "ωB97M-V": 1.353, "Hartree–Fock": 1.388, "MP2": 1.342, "CCSD(T)": 1.35, "ZBL": 1.5, "Kr–C": 1.423, "Molière": 1.481}, "formulas'_errors_in_%_of_r²SCAN's_distance": {"ZBL": 11.5, "Kr–C": 5.8, "Molière": 10.0}, "of_the_methods_but_Hartree–Fock": {"spread_in_%_of_r²SCAN's_distance": 1.6, "against_ZBL": "all stop the atoms closer together"}}, {"energy_eV": 100, "distance_Å": {"r²SCAN": 1.09, "LDA": 1.084, "PBE0": 1.091, "ωB97M-V": 1.093, "Hartree–Fock": 1.105, "MP2": 1.089, "CCSD(T)": 1.092, "ZBL": 1.164, "Kr–C": 1.126, "Molière": 1.195}, "formulas'_errors_in_%_of_r²SCAN's_distance": {"ZBL": 6.7, "Kr–C": 3.3, "Molière": 9.6}, "of_the_methods_but_Hartree–Fock": {"spread_in_%_of_r²SCAN's_distance": 0.8, "against_ZBL": "all stop the atoms closer together"}}, {"energy_eV": 300, "distance_Å": {"r²SCAN": 0.868, "LDA": 0.865, "PBE0": 0.869, "ωB97M-V": 0.87, "Hartree–Fock": 0.874, "ZBL": 0.897, "Kr–C": 0.875, "Molière": 0.945}, "formulas'_errors_in_%_of_r²SCAN's_distance": {"ZBL": 3.3, "Kr–C": 0.8, "Molière": 8.8}, "of_the_methods_but_Hartree–Fock": {"spread_in_%_of_r²SCAN's_distance": 0.5, "against_ZBL": "all stop the atoms closer together"}}, {"energy_eV": 1000, "distance_Å": {"r²SCAN": 0.629, "LDA": 0.628, "PBE0": 0.629, "ωB97M-V": 0.629, "Hartree–Fock": 0.63, "ZBL": 0.646, "Kr–C": 0.633, "Molière": 0.689}, "formulas'_errors_in_%_of_r²SCAN's_distance": {"ZBL": 2.7, "Kr–C": 0.6, "Molière": 9.6}, "of_the_methods_but_Hartree–Fock": {"spread_in_%_of_r²SCAN's_distance": 0.2, "against_ZBL": "all stop the atoms closer together"}}, {"energy_eV": 3000, "distance_Å": {"r²SCAN": 0.453, "LDA": 0.4523, "PBE0": 0.4529, "ωB97M-V": 0.453, "Hartree–Fock": 0.4534, "ZBL": 0.4557, "Kr–C": 0.4482, "Molière": 0.4794}, "formulas'_errors_in_%_of_r²SCAN's_distance": {"ZBL": 0.6, "Kr–C": -1.0, "Molière": 5.8}, "of_the_methods_but_Hartree–Fock": {"spread_in_%_of_r²SCAN's_distance": 0.2, "against_ZBL": "all stop the atoms closer together"}}]}, "momentum_transfer_cross_section": {"about": "The classical scattering integral of 1 − cos θ over the impact area, at that energy in the centre-of-mass frame, by our own quadrature. A calculated curve counts only where it's positive, so the pair's attraction is left out. The nuclear stopping is the energy that the moving atom loses to one at rest, integrated over the impact area, and so is that area times half its loss in a head-on collision. It's for the elements' mean masses, and leaves out electronic stopping.", "values": [{"energy_eV": 100, "area_Å²": {"r²SCAN": 4.3, "LDA": 4.24, "PBE0": 4.31, "ωB97M-V": 4.33, "Hartree–Fock": 4.44, "MP2": 4.28, "CCSD(T)": 4.32, "ZBL": 4.96, "Kr–C": 4.6, "Molière": 5.11}, "formulas'_errors_in_%_of_r²SCAN's_area": {"ZBL": 15.2, "Kr–C": 7.0, "Molière": 18.8}, "nuclear_stopping": {"Ni on I": {"energy_in_the_laboratory_eV": 146, "eV_Å²": {"r²SCAN": 272.0, "ZBL": 313.0}}, "I on Ni": {"energy_in_the_laboratory_eV": 316, "eV_Å²": {"r²SCAN": 588.0, "ZBL": 678.0}}}}, {"energy_eV": 300, "area_Å²": {"r²SCAN": 2.78, "LDA": 2.76, "PBE0": 2.78, "ωB97M-V": 2.79, "Hartree–Fock": 2.82, "ZBL": 3.02, "Kr–C": 2.86, "Molière": 3.3}, "formulas'_errors_in_%_of_r²SCAN's_area": {"ZBL": 8.4, "Kr–C": 3.0, "Molière": 18.5}, "nuclear_stopping": {"Ni on I": {"energy_in_the_laboratory_eV": 439, "eV_Å²": {"r²SCAN": 528.0, "ZBL": 572.0}}, "I on Ni": {"energy_in_the_laboratory_eV": 949, "eV_Å²": {"r²SCAN": 1140.0, "ZBL": 1240.0}}}}, {"energy_eV": 1000, "area_Å²": {"r²SCAN": 1.55, "LDA": 1.54, "PBE0": 1.55, "ωB97M-V": 1.55, "Hartree–Fock": 1.55, "ZBL": 1.62, "Kr–C": 1.56, "Molière": 1.84}, "formulas'_errors_in_%_of_r²SCAN's_area": {"ZBL": 5.0, "Kr–C": 0.7, "Molière": 19.3}, "nuclear_stopping": {"Ni on I": {"energy_in_the_laboratory_eV": 1463, "eV_Å²": {"r²SCAN": 978.0, "ZBL": 1030.0}}, "I on Ni": {"energy_in_the_laboratory_eV": 3162, "eV_Å²": {"r²SCAN": 2110.0, "ZBL": 2220.0}}}}, {"energy_eV": 3000, "area_Å²": {"r²SCAN": 0.817, "LDA": 0.815, "PBE0": 0.817, "ωB97M-V": 0.818, "Hartree–Fock": 0.819, "ZBL": 0.843, "Kr–C": 0.814, "Molière": 0.954}, "formulas'_errors_in_%_of_r²SCAN's_area": {"ZBL": 3.1, "Kr–C": -0.4, "Molière": 16.7}, "nuclear_stopping": {"Ni on I": {"energy_in_the_laboratory_eV": 4388, "eV_Å²": {"r²SCAN": 1550.0, "ZBL": 1600.0}}, "I on Ni": {"energy_in_the_laboratory_eV": 9486, "eV_Å²": {"r²SCAN": 3350.0, "ZBL": 3460.0}}}}]}, "electronic_states": {"about": "In r²SCAN. The screening is the energy as a share of the bare nuclei's repulsion. The spin is the excess of electrons with one spin over those with the other, or 2S. Where S² is well over S(S + 1), the determinant mixes several spin states, and its spin needn't be the true ground state's. Other methods' spins are given where their lowest configuration's differs. A dipole is positive if the second atom's end is. The next configuration's energy is over the lowest's, and is given only where one that was run lies within 1 eV. It has to differ in its numbers of σ, π, δ or φ electrons, or of doubly filled orbitals.", "values": [{"distance_Å": 0.3, "screening": 0.128, "electrons": "31 σ, 34 π, 12 δ, 4 φ", "spin": 3, "S²": 3.75, "highest_filled_level_eV": -3.34, "dipole_D": -1.66, "spin_in_other_methods": {"Hartree–Fock": 1}, "starts_tried": 17}, {"distance_Å": 0.35, "screening": 0.1, "electrons": "31 σ, 36 π, 12 δ, 2 φ", "spin": 1, "S²": 1.75, "highest_filled_level_eV": -3.99, "dipole_D": 0.02, "spin_in_other_methods": {"LDA": 3, "PBE0": 3, "ωB97M-V": 3, "Hartree–Fock": 3}, "next_configuration_eV": 0.55, "starts_tried": 16}, {"distance_Å": 0.4, "screening": 0.0804, "electrons": "32 σ, 36 π, 12 δ, 1 φ", "spin": 1, "S²": 0.75, "highest_filled_level_eV": -6.23, "dipole_D": -1.09, "starts_tried": 11}, {"distance_Å": 0.45, "screening": 0.0645, "electrons": "32 σ, 36 π, 13 δ", "spin": 1, "S²": 0.76, "highest_filled_level_eV": -2.36, "dipole_D": -0.3, "next_configuration_eV": 0.97, "starts_tried": 11}, {"distance_Å": 0.5, "screening": 0.051, "electrons": "32 σ, 36 π, 13 δ", "spin": 1, "S²": 0.76, "highest_filled_level_eV": -1.93, "dipole_D": -0.55, "next_configuration_eV": 0.1, "starts_tried": 9}, {"distance_Å": 0.6, "screening": 0.033, "electrons": "33 σ, 36 π, 12 δ", "spin": 1, "S²": 0.76, "highest_filled_level_eV": -2.37, "dipole_D": -0.96, "starts_tried": 8}, {"distance_Å": 0.7, "screening": 0.0225, "electrons": "33 σ, 36 π, 12 δ", "spin": 1, "S²": 0.76, "highest_filled_level_eV": -1.99, "dipole_D": -1.76, "starts_tried": 8}, {"distance_Å": 0.8, "screening": 0.0157, "electrons": "33 σ, 36 π, 12 δ", "spin": 1, "S²": 0.75, "highest_filled_level_eV": -3.44, "dipole_D": -0.34, "starts_tried": 5}, {"distance_Å": 0.9, "screening": 0.0108, "electrons": "33 σ, 36 π, 12 δ", "spin": 1, "S²": 0.76, "highest_filled_level_eV": -5.01, "dipole_D": 0.47, "starts_tried": 5}, {"distance_Å": 1.0, "screening": 0.00728, "electrons": "33 σ, 36 π, 12 δ", "spin": 1, "S²": 0.76, "highest_filled_level_eV": -5.32, "dipole_D": 0.68, "starts_tried": 6}, {"distance_Å": 1.1, "screening": 0.00492, "electrons": "33 σ, 36 π, 12 δ", "spin": 1, "S²": 0.76, "highest_filled_level_eV": -5.69, "dipole_D": 0.26, "starts_tried": 6}, {"distance_Å": 1.2, "screening": 0.00336, "electrons": "33 σ, 36 π, 12 δ", "spin": 1, "S²": 0.75, "highest_filled_level_eV": -6.09, "dipole_D": -0.44, "next_configuration_eV": 0.68, "starts_tried": 8}, {"distance_Å": 1.3, "screening": 0.00228, "electrons": "34 σ, 35 π, 12 δ", "spin": 1, "S²": 0.75, "highest_filled_level_eV": -5.69, "dipole_D": -0.94, "next_configuration_eV": 0.57, "starts_tried": 8}, {"distance_Å": 1.4, "screening": 0.0015, "electrons": "34 σ, 35 π, 12 δ", "spin": 1, "S²": 0.75, "highest_filled_level_eV": -5.36, "dipole_D": -1.39, "starts_tried": 10}, {"distance_Å": 1.5, "screening": 0.000945, "electrons": "34 σ, 35 π, 12 δ", "spin": 1, "S²": 0.76, "highest_filled_level_eV": -5.17, "dipole_D": -1.68, "starts_tried": 11}, {"distance_Å": 1.6, "screening": 0.000547, "electrons": "34 σ, 35 π, 12 δ", "spin": 1, "S²": 0.76, "highest_filled_level_eV": -5.04, "dipole_D": -1.9, "next_configuration_eV": 0.67, "starts_tried": 14}, {"distance_Å": 1.8, "screening": 5.86e-05, "electrons": "34 σ, 35 π, 12 δ", "spin": 1, "S²": 0.76, "highest_filled_level_eV": -4.95, "dipole_D": -2.33, "next_configuration_eV": 0.21, "starts_tried": 17}, {"distance_Å": 2.0, "screening": -0.000185, "electrons": "34 σ, 35 π, 12 δ", "spin": 1, "S²": 0.77, "highest_filled_level_eV": -4.85, "dipole_D": -2.82, "spin_in_other_methods": {"Hartree–Fock": 3}, "next_configuration_eV": 0.01, "starts_tried": 18}, {"distance_Å": 2.2, "screening": -0.000303, "electrons": "34 σ, 36 π, 11 δ", "spin": 1, "S²": 0.78, "highest_filled_level_eV": -5.46, "dipole_D": -3.46, "spin_in_other_methods": {"Hartree–Fock": 3}, "next_configuration_eV": 0.06, "starts_tried": 18}]}, "convergence_with_the_basis": [{"distance_Å": 0.45, "r²SCAN_eV": {"double_zeta": 3110.4, "triple_zeta": 3061.3, "quadruple_zeta": 3050.3}, "triple_over_quadruple_in_%": 0.4}, {"distance_Å": 0.9, "r²SCAN_eV": {"double_zeta": 260.6, "triple_zeta": 256.6, "quadruple_zeta": 256.2}, "triple_over_quadruple_in_%": 0.2}, {"distance_Å": 1.3, "r²SCAN_eV": {"double_zeta": 38.18, "triple_zeta": 37.51, "quadruple_zeta": 37.37}, "triple_over_quadruple_in_%": 0.4}, {"distance_Å": 1.6, "r²SCAN_eV": {"double_zeta": 7.602, "triple_zeta": 7.312, "quadruple_zeta": 7.269}, "triple_over_quadruple_in_%": 0.6}], "against_VASP": {"about": "How close VASP's PAW files can come. These are other runs than those above: r²SCAN without spin and with Fermi smearing of 0.3 eV, for the pair and its atoms, so that both codes treat spin and occupations alike. The values are free energies. VASP had its PBE-made files, a cubic box of 11 Å and the stated cutoff. Its error is against PySCF with all electrons, and includes those of its frozen cores, its overlapping spheres, its cutoff and its box, and that of PySCF's basis. The box's reached 3.5% in tests with Cs, at 3 eV. VASP's error is given as a percentage only where the all-electron repulsion is over 3 eV. A null is a run that didn't converge or finish, as VASP's may not where its spheres overlap far.", "values": [{"distance_Å": 1.0, "all_electrons_eV": 155.6, "VASP_eV": {"Ni and I at 400 eV": 40.32, "Ni_pv and I at 400 eV": 34.74, "Ni_sv_GW and I_sv_GW at 900 eV": 151.3}, "error_in_%": {"Ni and I at 400 eV": -74.1, "Ni_pv and I at 400 eV": -77.7, "Ni_sv_GW and I_sv_GW at 900 eV": -2.8}}, {"distance_Å": 1.1, "all_electrons_eV": 95.58, "VASP_eV": {"Ni and I at 400 eV": 31.16, "Ni_pv and I at 400 eV": 27.48, "Ni_sv_GW and I_sv_GW at 900 eV": 92.9}, "error_in_%": {"Ni and I at 400 eV": -67.4, "Ni_pv and I at 400 eV": -71.2, "Ni_sv_GW and I_sv_GW at 900 eV": -2.8}}, {"distance_Å": 1.2, "all_electrons_eV": 59.73, "VASP_eV": {"Ni and I at 400 eV": 26.09, "Ni_pv and I at 400 eV": 24.6, "Ni_sv_GW and I_sv_GW at 900 eV": 59.22}, "error_in_%": {"Ni and I at 400 eV": -56.3, "Ni_pv and I at 400 eV": -58.8, "Ni_sv_GW and I_sv_GW at 900 eV": -0.9}}, {"distance_Å": 1.3, "all_electrons_eV": 37.19, "VASP_eV": {"Ni and I at 400 eV": 21.6, "Ni_pv and I at 400 eV": 21.22, "Ni_sv_GW and I_sv_GW at 900 eV": 37.43}, "error_in_%": {"Ni and I at 400 eV": -41.9, "Ni_pv and I at 400 eV": -43.0, "Ni_sv_GW and I_sv_GW at 900 eV": 0.6}}, {"distance_Å": 1.4, "all_electrons_eV": 22.63, "VASP_eV": {"Ni and I at 400 eV": 16.23, "Ni_pv and I at 400 eV": 16.35, "Ni_sv_GW and I_sv_GW at 900 eV": 22.87}, "error_in_%": {"Ni and I at 400 eV": -28.3, "Ni_pv and I at 400 eV": -27.7, "Ni_sv_GW and I_sv_GW at 900 eV": 1.1}}, {"distance_Å": 1.5, "all_electrons_eV": 13.21, "VASP_eV": {"Ni and I at 400 eV": 10.84, "Ni_pv and I at 400 eV": 11.11, "Ni_sv_GW and I_sv_GW at 900 eV": 13.31}, "error_in_%": {"Ni and I at 400 eV": -18.0, "Ni_pv and I at 400 eV": -15.9, "Ni_sv_GW and I_sv_GW at 900 eV": 0.7}}, {"distance_Å": 1.6, "all_electrons_eV": 7.072, "VASP_eV": {"Ni and I at 400 eV": 6.297, "Ni_pv and I at 400 eV": 6.455, "Ni_sv_GW and I_sv_GW at 900 eV": 7.096}, "error_in_%": {"Ni and I at 400 eV": -11.0, "Ni_pv and I at 400 eV": -8.7, "Ni_sv_GW and I_sv_GW at 900 eV": 0.3}}, {"distance_Å": 1.8, "all_electrons_eV": 0.486, "VASP_eV": {"Ni and I at 400 eV": 0.409, "Ni_pv and I at 400 eV": 0.382, "Ni_sv_GW and I_sv_GW at 900 eV": 0.484}}, {"distance_Å": 2.0, "all_electrons_eV": -2.142, "VASP_eV": {"Ni and I at 400 eV": -2.161, "Ni_pv and I at 400 eV": -2.177, "Ni_sv_GW and I_sv_GW at 900 eV": -2.14}}, {"distance_Å": 2.2, "all_electrons_eV": -2.985, "VASP_eV": {"Ni and I at 400 eV": -2.977, "Ni_pv and I at 400 eV": -2.983, "Ni_sv_GW and I_sv_GW at 900 eV": -2.975}}]}, "notes_on_the_results": {"doubts": ["The free Ni atom was run several times, for different pairs, and ended in determinants within 0.001 eV of each other, which differ in how its open shell is filled. Their highest filled levels run from -5.02 to -4.99 eV, so that level is unsure by 0.6%."]}, "run_times": ["a free atom's levels in PySCF, in r²SCAN and then Hartree–Fock, to choose its frozen core, 2 runs (1 atoms): 10 to 14 s each on 16 vCPUs (AMD EPYC).", "all-electron runs of a free atom in PySCF: a search of its configurations in r²SCAN, and then LDA, PBE0, ωB97M-V, Hartree–Fock, MP2 and CCSD(T), 2 runs (1 atoms): 57 to 200 s each on 16 vCPUs (AMD EPYC).", "all-electron runs of the pair at each distance in PySCF: a search of its configurations in r²SCAN, and then LDA, PBE0, ωB97M-V, Hartree–Fock, MP2 and CCSD(T) (2 atoms): 3,687 s on 32 vCPUs (AMD EPYC).", "a search of the pair's configurations, in all-electron Hartree–Fock in PySCF (2 atoms): 2,472 s on 16 vCPUs (AMD EPYC).", "all-electron runs of a free atom in PySCF, from each high-spin filling of its s and d orbitals: r²SCAN, LDA, PBE0, ωB97M-V, Hartree–Fock, MP2 and CCSD(T) (1 atoms): 191 s on 16 vCPUs (AMD EPYC).", "all-electron r²SCAN single points without spin in PySCF, of the pair and its atoms (2 atoms): 175 s on 16 vCPUs (AMD EPYC)."]}